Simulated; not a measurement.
{"material": "amorphous Zr₅₇Ti₂₂Y₂₁ oxide", "nominal_atomic_percent": {"O": 65.46, "Ti": 7.6, "Y": 7.25, "Zr": 19.69}, "how_its_cells_were_made": "The learned potential PET-MAD-S 1.6 cooled 6 melts of about 101 atoms (starting temperature 3700 to 4300 K) at 81 to 95 K/ps, with its pressure corrected to DFT's, to 45% of their starting temperature, and then to 300 K in a few ps. VASP, in r²SCAN+rVV10 without spin, then relaxed each glass's atoms and volume at 0 K. Springs kept the hot anions from pairing. So fast a quench leaves more disorder than a real glass has, and the composition may really crystallise or unmix.", "cell": "Number 4 of 6. One cell's values scatter about the glass's.", "atoms_in_the_cell": {"O": 68, "Ti": 8, "Y": 8, "Zr": 20}, "structure": {"method": "A learned potential's quench, last relaxed in r²SCAN+rVV10 by our DFT code.", "cubic_cell_side_angstrom": 10.886, "positions_angstrom": {"O": [[2.73, 8.83, 7.92], [4.79, 6.94, 6.95], [2.3, 3.08, 2.98], [9.98, 6.85, 7.63], [2.1, 5.09, 0.52], [8.3, 7.58, 5.57], [6.46, 2.81, 1.86], [3.56, 9.11, 3.15], [8.75, 9.09, 2.8], [2.68, 10.5, 10.29], [6.38, 3.16, 10.14], [10.85, 4.0, 1.53], [9.06, 2.95, 9.55], [4.97, 0.88, 4.34], [2.61, 4.26, 5.56], [2.09, 10.2, 5.54], [7.49, 6.0, 8.39], [7.05, 0.47, 2.93], [4.71, 5.87, 10.25], [8.26, 3.45, 3.91], [4.26, 6.91, 4.51], [10.81, 3.46, 3.96], [7.19, 6.97, 10.8], [10.12, 0.78, 3.45], [10.3, 9.56, 5.35], [9.58, 7.21, 0.76], [5.24, 8.72, 9.23], [0.86, 1.51, 5.46], [4.24, 0.27, 1.52], [1.34, 1.98, 0.48], [4.3, 3.7, 0.94], [8.05, 6.45, 2.8], [2.72, 1.06, 7.88], [2.45, 5.82, 3.13], [0.86, 9.03, 3.16], [8.37, 9.57, 0.4], [6.22, 8.47, 2.24], [0.25, 10.24, 0.87], [2.26, 5.97, 8.64], [8.79, 8.63, 9.05], [9.98, 5.63, 4.87], [4.99, 2.81, 6.03], [1.45, 3.28, 9.15], [1.45, 6.97, 5.84], [7.4, 9.71, 7.16], [1.84, 0.54, 2.97], [0.49, 0.71, 9.11], [6.5, 5.27, 5.41], [9.12, 3.28, 6.8], [9.78, 0.8, 6.85], [10.58, 5.4, 10.07], [8.97, 0.34, 9.27], [0.12, 9.38, 7.86], [7.0, 1.34, 7.82], [5.77, 9.29, 4.87], [8.33, 4.33, 0.96], [0.46, 7.9, 9.94], [4.78, 6.05, 2.13], [2.36, 7.88, 1.24], [0.08, 6.25, 2.73], [4.64, 4.55, 8.02], [7.13, 0.9, 0.37], [3.72, 2.5, 9.88], [7.62, 1.38, 5.23], [4.69, 3.78, 3.73], [9.53, 1.84, 1.1], [5.12, 0.47, 9.61], [4.68, 10.49, 7.12]], "Ti": [[3.5, 4.33, 2.43], [3.93, 9.98, 8.84], [8.75, 1.75, 8.07], [3.58, 7.22, 2.74], [7.95, 7.95, 1.42], [2.09, 1.46, 9.69], [0.73, 10.42, 4.23], [7.93, 2.64, 0.23]], "Y": [[3.68, 8.64, 5.83], [5.07, 2.33, 8.14], [7.06, 10.22, 9.49], [6.19, 5.06, 0.79], [6.51, 7.21, 4.27], [3.09, 2.11, 4.85], [9.98, 7.8, 3.97], [8.48, 5.39, 6.45]], "Zr": [[10.41, 9.85, 9.92], [9.04, 6.71, 9.66], [10.83, 3.46, 10.45], [6.42, 2.48, 3.86], [0.77, 6.59, 0.74], [3.16, 4.59, 9.78], [0.98, 0.25, 7.09], [5.35, 10.18, 2.95], [2.2, 9.96, 1.5], [1.14, 5.33, 4.65], [4.58, 4.97, 5.99], [8.7, 0.06, 1.89], [9.4, 4.77, 2.79], [6.31, 0.03, 6.03], [0.54, 2.13, 2.36], [5.61, 6.72, 8.74], [5.13, 1.77, 0.44], [1.17, 7.39, 7.94], [9.16, 8.8, 6.95], [9.61, 2.15, 5.16]]}}, "density": {"method": "The volume that VASP's r²SCAN+rVV10 gave after the learned potential's quench.", "known_error": "It was 4% from the measured density (root mean square) in 45 oxide glasses and dense films.", "g_per_cm3": 5.16}, "thermal_conductivity": {"method": "Calculated by the harmonic theory of Allen and Feldman, in r²SCAN+rVV10 without spin, by our plane-wave PAW DFT code. That relaxed the cell's atoms again at its volume, to 0.003 eV/Å, and found its force constants by perturbation theory, at 500 eV and Γ. They were interpolated to 4×4×4 wavevectors, with the long-ranged forces of the Born charges. A mode's diffusivity sums its couplings to the others by the heat flux, and we gave that sum's delta function a Gaussian's standard deviation of 1.1 meV, which is four spacings of the lower half of the modes. The modes have Bose–Einstein statistics, and the structure is frozen at every temperature. Anharmonicity, the long free paths of sound waves, any electrons' heat and a film's interfaces are left out.", "known_error": "It usually reads low, and it failed its check on films. For about 55 bulk oxide glasses at room temperature, it gave a median 0.8 of the measured value, and 0.65 to 1.1 for eight in ten. About a quarter of those were measured as diffusivities, which we multiplied by our own heat capacities. For 19 oxide and nitride films the median was 0.8 too, but that range was 0.5 to 1.6, and it predicted the changes between one laboratory's films no better than assuming none. In–Zn and In–Ga–Zn oxides read 0.45 to 0.75, and no oxide of Hf or Zr could be checked. Other temperatures are nearly unchecked, and the cold values can be much lower still, as Si₃N₄'s was at 100 K.", "at_300_k_w_per_m_k": 1.07, "along_x_y_and_z_at_300_k_w_per_m_k": [1.11, 1.02, 1.08], "by_temperature_w_per_m_k": {"100 K": 0.51, "150 K": 0.731, "200 K": 0.886, "250 K": 0.994, "300 K": 1.07, "400 K": 1.16, "500 K": 1.21, "600 K": 1.24}}, "dielectric_response": {"method": "Perturbation theory in r²SCAN+rVV10 by our DFT code, on a shifted 2×2×2 mesh, with the ions' part from the harmonic modes at Γ. One soft mode can dominate that part in a cell.", "known_error": "These weren't themselves checked against measurements. In 356 oxide cells both constants were a median 2% above those of a method in VASP, whose static constant erred by about 25% against measured oxides. That one was 1.6 to 1.8 times too high for five of nine films with much La or Zr, and only 0.4 to 0.6 of the four highest measured constants, those of Nb₂O₅, SrTa₂O₆, LaLuO₃ and a bismuth borate.", "electronic_dielectric_constant": 4.75, "static_dielectric_constant": 26.9, "mean_born_charges_e": {"O": -2.6, "Ti": 5.01, "Y": 3.96, "Zr": 5.24}}, "run_times": ["r²SCAN+rVV10 relaxation, perturbation theory with a field and Allen–Feldman sums in our DFT code (104 atoms): 657 s on 16 vCPUs (AMD EPYC)."]}